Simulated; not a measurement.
{"material": "amorphous As₄₀Sb₁₂S₄₈", "family": "chalcogenide glasses", "design": {"Ge": 0, "As": 40, "Sb": 12, "Si": 0, "Ga": 0, "chalcogens": {"S": 100}}, "nominal_atomic_percent": {"As": 40, "Sb": 12, "S": 48.0}, "method": "A learned potential (a NEP fitted to r²SCAN-D3) cooled 16 melts of about 400 atoms from 1400 K at 0.5 K/ps in LAMMPS. The melts were cooled under 0.1 GPa, which was then released. The densities and neighbours are the potential's, at 300 K, over the 16 that stayed amorphous. The mean coordination counts an atom's neighbours, which lie within 1.18 times the sum of the covalent radii. The neighbours are counted in the same way. The rest are means over small cells, which the potential quenched faster. r²SCAN-D3 in the DFT code relaxed the atoms without spin, in a cell whose volume the potential had set, and HSE06 was run on the result. A gap lies between a cell's highest filled and lowest empty levels at Γ. The gap without tail states leaves about four orbitals per hundred atoms out of each band. The formation energy is from the elements' crystals, with no correction. The quench is many orders of magnitude faster than any real melt's, and the glass has no hydrogen or pores, so a deposited film may be denser or lighter. This composition may crystallise or unmix when it is really melted. In tests r²SCAN-D3 lowered the potential's resting cells by 20 to 75 meV/atom, so the potential's structures are approximate. No glass with Sb and without Ge was compared with measurements. In such selenides this potential has given Sb four Se at 2.72 Å, where measured Ge–Ga–Sb–Se glasses have three at 2.58 Å, so this network may be its artefact.", "check_against_measurements": {"summary": "This method's density was compared with 44 bulk chalcogenide glasses. It was 5% low on average and 12% low at worst, and a change between any two was off by 4.4% (root mean square). Between like glasses of one series it did no better than keeping the volume of an atom constant. The error follows the composition, for a reason that is unchecked. Ge–As–Se glasses with at most 25% Ge and at least 60% Se were 6 to 10% too light and GeS₂ 12%, while selenides with 33 to 40% Ge were within 2%, glasses with Ga within about 3%, and tellurides 0 to 5% too light. The number density is the same quantity over the known mean mass, so it has the same errors. No deposited film was compared, and nor was any gap, formation energy or coordination number.", "properties": {"density": {"bar": "met", "least_change_taken_as_resolved": "13%"}, "number density": {"bar": "met", "least_change_taken_as_resolved": "13%"}}}, "density_g_per_cm3": {"mean": 3.567, "standard_error": 0.009}, "atoms_per_nm3": {"mean": 35.825, "standard_error": 0.092}, "mean_coordination": {"mean": 2.536, "standard_error": 0.003}, "formation_energy_ev_per_atom": {"mean": -0.064, "standard_error": 0.002}, "r2scan_gap_ev": {"mean": 0.938, "standard_error": 0.169}, "r2scan_gap_without_tail_states_ev": {"mean": 1.749, "standard_error": 0.035}, "hse06_gap_ev": {"mean": 1.319, "standard_error": 0.221}, "hse06_gap_without_tail_states_ev": {"mean": 2.23, "standard_error": 0.042}, "each_glass_density_g_per_cm3": [3.556, 3.533, 3.6, 3.594, 3.572, 3.51, 3.502, 3.555, 3.619, 3.578, 3.598, 3.627, 3.556, 3.545, 3.594, 3.539], "neighbours": {"As": {"As": {"number": 1.423, "distance_angstrom": 2.523}, "Sb": {"number": 0.05, "distance_angstrom": 2.753}, "S": {"number": 1.539, "distance_angstrom": 2.278}}, "Sb": {"As": {"number": 0.168, "distance_angstrom": 2.753}, "Sb": {"number": 0.003, "distance_angstrom": 3.223}, "S": {"number": 2.896, "distance_angstrom": 2.507}}, "S": {"As": {"number": 1.282, "distance_angstrom": 2.278}, "Sb": {"number": 0.724, "distance_angstrom": 2.507}}}, "small_cells": {"asked": 6, "relaxed": 6, "with_hse06": 6, "whose_relaxation_ended_early": 0, "with_crystalline_order": 0}, "run_times": ["a learned potential's quench at 0.5 K/ps in LAMMPS, 4 melts to a run, 4 runs (400 atoms): 7,022 to 7,232 s each on 4 vCPUs (AMD EPYC).", "a learned potential's quench of 6 small cells in LAMMPS (81 atoms): 317 s on 4 vCPUs (AMD EPYC).", "r²SCAN-D3 relaxation, 6 runs (78 to 81 atoms): 113 to 317 s each on 16 vCPUs (AMD EPYC, Intel Xeon).", "r²SCAN-D3 single point, 6 runs (78 to 81 atoms): 7 to 13 s each on 16 vCPUs (AMD EPYC).", "HSE06 single point, 6 runs (78 to 81 atoms): 23 to 54 s each on 16 vCPUs (AMD EPYC, Intel Xeon)."]}